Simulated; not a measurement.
{"formula": "Ta5Ir4Au", "space_group": "P4/mmm", "property": "plasma frequency and Fermi velocity", "method": {"name": "r²SCAN", "program": "The DFT code and BoltzTraP2 26.3.1", "known_error": "In our tests on 28 metals, its plasma frequencies missed the measured ones by 13% in the median and were mostly too high, most of all in the magnets Fe and FeSn, at 1.7 and 2.6 times the measured."}, "notes": ["BoltzTraP2 interpolated the bands from 338 irreducible k-points. The sums over the Fermi surface are at 300 K, without spin–orbit coupling. The plasma frequency is Drude's, unscreened. All electrons are taken to have one mean free path λ, which isn't calculated. Correlations that make electrons heavier are left out."], "structure": {"cell": {"a": 2.863, "c": 19.676}, "sites": [["Ta", "1a", 0, 0, 0], ["Ta", "2g", 0, 0, 0.196], ["Ta", "2g", 0, 0, 0.391], ["Ir", "2h", 0.5, 0.5, 0.0974], ["Ir", "2h", 0.5, 0.5, 0.2945], ["Au", "1d", 0.5, 0.5, 0.5]], "relaxed_in": "r²SCAN", "starting_structure": "a calculated one from the Alexandria database"}, "values": {"plasma_frequency_eV": 6.33, "rms_fermi_velocity_1e5_m_per_s": 5.88, "resistivity_times_mean_free_path_1e-16_ohm_m2": 7.62, "lowest_plasma_frequency_eV": 5.09, "highest_plasma_frequency_eV": 6.86, "resistivity_times_mean_free_path_along_best_axis_1e-16_ohm_m2": 6.27, "resistivity_times_mean_free_path_along_worst_axis_1e-16_ohm_m2": 13.3}, "ground_state": {"method": "r²SCAN", "program": "dft", "energy_above_hull_meV_per_atom": 34, "magnetic_order": "none"}, "notes_on_the_results": {"notes": ["The plasma frequency is 6.86 eV in the ab plane and 5.09 along c, with a root mean square of 6.33. On their own k-mesh, these sums have 0.71 states per eV and atom at the Fermi level.", "The resistivity times λ is 6.27 × 10⁻¹⁶ Ω m² in the ab plane and 13.3 along c, with a harmonic mean of 7.62."]}, "run_times": {"this_property": ["r²SCAN single point with band energies (10 atoms, 288 k-points, bands at 70 k-points): 23 s on 4 vCPUs (AMD EPYC).", "r²SCAN single point with band energies, 4 runs (10 atoms, 288 k-points): from 6 s (bands at 155 k-points) to 22 s (bands at 338 k-points) on 16 vCPUs (AMD EPYC), summing to 66 s.", "BoltzTraP2, band interpolation and Boltzmann transport, 3 runs (10 atoms, 14 bands): from 13 s (70 irreducible k-points) to 16 s (155 irreducible k-points) on 4 vCPUs (AMD EPYC), summing to 44 s.", "Together these used 22 vCPU-minutes."]}}